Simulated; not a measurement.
{"formula": "NbMnIrGa", "space_group": "F-43m", "property": "magnetic ordering temperature, exchange couplings and magnons", "method": {"name": "r²SCAN linear response, with a classical Monte Carlo", "program": "The DFT code and UppASD 6.0.2"}, "notes": ["The spins are turned slightly, with all the electrons free to relax, and the energy is mapped on E = −Σ J e·e over pairs of unit vectors, so a positive J favours parallel spins.", "The model leaves out anisotropy, which can hold a collinear order against a small gain.", "The Curie–Weiss temperature is much rougher than an ordering temperature, and can have the wrong sign where couplings compete.", "A coupling's neighbours are the number of such pairs that an atom of its first site has, on average.", "The values leave out spin–orbit coupling.", "The remaining notes are on the crystal's structure and ground state.", "r²SCAN can give a metal moments that are too large, or that the real one lacks, and can choose the wrong order."], "caution": "Some of these results are doubtful; see the notes after them.", "structure": {"cell": {"a": 6.213}, "sites": [["Nb", "4a", 0, 0, 0], ["Mn", "4c", 0.25, 0.25, 0.25], ["Ir", "4d", 0.75, 0.75, 0.75], ["Ga", "4b", 0.5, 0.5, 0.5]], "relaxed_in": "r²SCAN", "starting_structure": "a calculated one from the Open Quantum Materials Database"}, "values": {"neel_temperature_K": null, "mean_field_temperature_K": null, "curie_weiss_temperature_K": -504, "model_keeps_the_order": false, "magnon_bandwidth_meV": null, "mean_spins_with_what_they_induce_μB": {"Mn": 3.36}, "chief_couplings": [{"pair": "Mn–Mn", "distance_Å": 4.39, "neighbours": 12, "spins": "67% opposed", "J_meV": -19.0}, {"pair": "Mn–Mn", "distance_Å": 6.21, "neighbours": 6, "spins": "parallel", "J_meV": 15.7}, {"pair": "Mn–Mn", "distance_Å": 7.61, "neighbours": 8, "spins": "parallel", "J_meV": -2.0}, {"pair": "Mn–Mn", "distance_Å": 7.61, "neighbours": 16, "spins": "opposed", "J_meV": -0.4}, {"pair": "Mn–Mn", "distance_Å": 8.79, "neighbours": 8, "spins": "parallel", "J_meV": 1.6}, {"pair": "Mn–Mn", "distance_Å": 8.79, "neighbours": 4, "spins": "parallel", "J_meV": 0.0}]}, "ground_state": {"method": "r²SCAN", "program": "dft", "energy_above_hull_meV_per_atom": 121, "magnetic_order": "antiferromagnetic"}, "notes_on_the_results": {"notes": ["In this calculation it is a metal.", "All of one atom's couplings add up to: Mn +182 meV. In such a sum each counts as positive where it favours this order. The model fades them out between 12 and 24 Å, and each sum is of the faded ones, though the chief couplings are given whole. Pairs that the crystal's symmetry relates have different couplings in this order, which no Heisenberg model on a rigid lattice would give. One cause may be that the order strains the cell, so that the pairs' lengths differ from those listed by up to 0.13 Å. The couplings are therefore averaged, and then add up to: Mn +194 meV. In the model, parallel spins lie 162 meV per spin above this order, with the structure held.", "In the model this order is stable against every small turn, so no spiral, canting or other order lies lower. That is for the averaged couplings. With those that were calculated, a small turn lowers this order's energy markedly, so a canted state or another order may lie lower.", "In a classical Monte Carlo (UppASD) it orders at 550 K, against 749 K in mean field. Couplings that oppose this order cancel 34% of those that favour it. The Monte Carlo's figure is sensitive to errors in that share.", "Magnons, by UppASD's linear spin-wave theory without anisotropy: their band is 165 meV wide, and long waves travel at 63 km/s in the fastest direction. The long waves' speed in the slowest direction couldn't be settled. The higher magnons would be broadened by the electrons' spin flips.", "Since the couplings that were calculated leave this order far from stable, neither its ordering temperatures nor its magnons count as values.", "The response is on a k-mesh of 864 points, with a smearing of 0.1 eV.", "A metal's distant couplings converge slowly. In our test on 142 metals of up to 16 atoms, by the force theorem, a k-mesh 1.5 times as fine, with the couplings faded out by 36 Å, changed the mean-field temperature by a median 1%. It changed those stiffnesses and magnon speeds that we would give as values by a median 3%, and one in ten by over 14%, and it reversed the order's stability against small turns in 9 of the metals.", "The remaining notes are on the crystal's structure and ground state.", "In its magnetic order, a distortion strains the crystal by up to 2.1%, which is averaged out in the structure that is given."]}, "run_times": {"this_property": ["r²SCAN single point (8 atoms, 108 k-points, spin-polarised, light settings): 18 s on 4 vCPUs (Intel Xeon).", "r²SCAN single point with exchange couplings (8 atoms, 864 k-points, spin-polarised): 6.6 min on 16 vCPUs (Intel Xeon).", "UppASD, classical Heisenberg Monte Carlo temperature scan with the model's ground state and spin waves (2 spins and 950 couplings per cell, supercells of some thousands of spins): 6.8 min on 2 vCPUs (AMD EPYC).", "Together these used 2.0 vCPU-hours."]}}